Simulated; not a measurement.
{"formula": "HgGa4P4Se", "space_group": "R3m", "property": "point defect", "of": {"defect": "C on P's site", "site": ["P", "3a", 0, 0, 0.843]}, "method": {"name": "r²SCAN supercell at one k-point, searched from several starting structures in PBEsol, corrected for its size, and set against HSE06's band edges", "program": "VASP 6.6.1, with our DFT code for the band edges and the permittivity, and pydefect 0.10.1 for the correction", "known_error": "Twenty-four acceptors' levels were 0.26 eV from measured ones on average, and mostly too deep; formation energies were 0.5 eV off for Schottky and Frenkel pairs, nearly all in halides, and a like calculation of neutral oxygen vacancies was 0.8 eV off."}, "notes": ["Only the nearest neighbours are listed, so longer bonds may be left out.", "The remaining notes are on the crystal's structure and ground state.", "With spin–orbit coupling a gap in r²SCAN is usually too narrow, so it needn't be nearer the real one than the gap without."], "caution": "The crystal's structure or ground state is in some doubt; see the notes after the results.", "structure": {"cell": {"a": 3.904, "c": 49.27}, "sites": [["Hg", "3a", 0, 0, 0], ["Ga", "3a", 0, 0, 0.1919], ["Ga", "3a", 0, 0, 0.398], ["Ga", "3a", 0, 0, 0.5885], ["Ga", "3a", 0, 0, 0.795], ["P", "3a", 0, 0, 0.0494], ["P", "3a", 0, 0, 0.2399], ["P", "3a", 0, 0, 0.4461], ["P", "3a", 0, 0, 0.843], ["Se", "3a", 0, 0, 0.6374]], "relaxed_in": "r²SCAN", "starting_structure": "a calculated one, made by putting other elements into a structure from the Materials Project or the Crystallography Open Database and relaxing it with the learned potential PET-OMat"}, "values": {"host_band_gap_eV": 1.63, "stable_charges": [0, -1], "transition_levels": [{"charges": "0/-1", "above_valence_band_eV": 0.05, "below_conduction_band_eV": 1.58, "kind": "shallow acceptor"}], "formation_energy_with_fermi_level_at_valence_band_top_eV": {"0": 3.04, "-1": 3.1}, "formation_energy_with_fermi_level_in_mid_gap_eV": 2.28, "growth_for_these_energies": {"favours_the_defect": "most", "chemical_potentials_from_elements_at_0_K_eV": {"C": 0.0, "P": -0.01}, "in_equilibrium_with": ["the phases into which the crystal would decompose, in its place", "elemental C", "elemental Hg", "solid HgP₂ (structure by analogy)"]}}, "ground_state": {"method": "r²SCAN", "program": "our DFT code", "energy_above_hull_meV_per_atom": 29, "magnetic_order": "none"}, "notes_on_the_results": {"notes": ["Charges from +1 to −1 were calculated, in a supercell of 70 atoms whose images lie 10.3 Å apart. There, at one mean-value k-point, away from Γ, VASP relaxed ten defect structures with PBEsol, and then, with r²SCAN, the best at each charge that the defect held. A relaxation stops, often at its first step in the second functional, once it is predicted to gain under 4 meV more in the first or 8 meV in the second, and that gain is counted. One that runs out of steps may have up to 50 meV left. The size correction (after Kumagai and Oba) uses a static permittivity of 12.9 to 14.5 by axis. Of three sites it is on the one that is lowest at a charge of −1, by 0.04 and 0.21 eV in PBEsol. Its other charges were started only there, and on another site its levels may differ. Of the four sites that P has, only three were calculated.", "Aligned by the mean electrostatic potential, HSE06's valence-band top lies 0.26 eV below r²SCAN's, and its conduction-band bottom 0.20 eV above r²SCAN's, whose gap is 1.18 eV with the supercell's settings. These values leave out spin–orbit coupling, which narrows the ground state's gap by 0.11 eV. Unless it is said below, a deep level stays put while those edges move, so its depth changes by that edge's shift.", "The level (0/−1) is shallow: no deeper state of its hole was found by a search that began in PBEsol, and a hydrogen-like model with a calculated band mass of 0.76 free-electron masses binds it by roughly 0.053 eV.", "At a charge of −1, it has 4 Ga at 2.03 to 2.06 Å, where P had 4 Ga at 2.38 Å.", "These energies put the crystal 29 meV per atom above its competing phases of other formulas, which is within the functional's error, so it is taken as level with them, which narrows the chemical potentials' range or fixes them.", "The remaining notes are on the crystal's structure and ground state.", "Without spin–orbit coupling, a narrow gap in r²SCAN of a compound of Sb, Te, Hg or Tl can be too wide as well as too narrow."]}, "run_times": {"this_property": ["Our DFT code, r²SCAN single point (10 atoms, 49 k-points): 11 s on 4 vCPUs (AMD EPYC).", "Our DFT code, HSE06 single point with band energies (10 atoms, 100 k-points, bands at 2 k-points): 40 min on 16 vCPUs (AMD EPYC).", "Our DFT code, r²SCAN single point with band energies (10 atoms, 121 k-points, bands at 4 k-points): 13 s on 4 vCPUs (AMD EPYC).", "Our DFT code, r²SCAN DFPT Γ-point phonons, permittivity and Born charges with their ground state (10 atoms, 128 k-points, 1,024-point k-mesh for the density and further k-points of its own for the field's response): 2.3 min on 16 vCPUs (AMD EPYC).", "pydefect, finite-size charge corrections, 9 runs: 2 to 3 s each on 4 vCPUs (AMD EPYC), summing to 20 s.", "Its runs, timed or not, include those on the perfect crystal, and any on an element, but not those behind its hull of competing phases."]}}